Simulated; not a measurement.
{"formula": "AlTi4N3", "space_group": "P6_3/mmc", "property": "Seebeck coefficient against doping and temperature", "of": {"carriers": "holes"}, "method": {"name": "Boltzmann equation at a constant relaxation time, on HSE06's bands with spin–orbit coupling, as our own script fitted them to its levels and r²SCAN's", "program": "The DFT code and BoltzTraP2 26.3.1", "known_error": "In our tests on five undoped semimetals at 300 K, it had the wrong sign in two, and missed the measured coefficients by 8 to 79 μV/K, while it gave another, Fe₂VAl, a false gap of about 1 eV. Our only test on a doped crystal whose bands overlap by over 0.1 eV in r²SCAN was Cu₃SbSe₄, which is really a semiconductor, and there it missed measured coefficients by up to 370 μV/K. Our checks add no k-points between the lines that a note describes, so a value can occasionally be off by several times what they show, above all where many bands cross near an edge, as in a supercell."}, "notes": ["Each mass is that of one parabolic band with as many holes and the same conductivity or Seebeck coefficient. Those are of the holes alone, and count the undoped crystal's own among them.", "The values without an axis are for grains of all orientations side by side.", "While one sign of carrier conducts, the coefficient depends on how the relaxation time changes with energy, and not on its length. The second set of values has scattering in proportion to the density of states, which in doped crystals missed measurements by more, nearly always falling short, and sometimes had the wrong sign. Among undoped semimetals it had the measured sign in CoSi, NbP, NbAs and TaAs, but on r²SCAN's bands not in Fe₂VAl.", "Doping only moves the Fermi level in the static crystal's bands, which is crude at 10²¹ per cm³. Phonon drag and polarons are left out, and whether the crystal can be so doped or so heated isn't calculated."], "caution": "Some of these results are doubtful; see the notes after them.", "structure": {"cell": {"a": 2.98, "c": 23.405}, "sites": [["Al", "2c", "1/3", "2/3", 0.25], ["Ti", "4e", 0, 0, 0.1544], ["Ti", "4f", "1/3", "2/3", 0.0539], ["N", "2a", 0, 0, 0], ["N", "4f", "1/3", "2/3", 0.6052]], "relaxed_in": "r²SCAN", "starting_structure": "a measured one from the Crystallography Open Database"}, "values": {"net_doping_per_cm3": [1e+18, 1e+19, 1e+20, 1e+21], "seebeck_coefficient_microvolt_per_K": {"300 K": [4, 4, 6, 4], "600 K": [-16, -16, -13, 1], "900 K": [-33, -33, -31, -12]}, "seebeck_coefficient_with_scattering_by_density_of_states_microvolt_per_K": {"300 K": [-22, -22, -22, -11], "600 K": [-28, -28, -28, -25], "900 K": [-26, -26, -27, -27]}, "seebeck_coefficient_by_axis_microvolt_per_K": {"a": {"300 K": [1, 1, 3, 2], "600 K": [-27, -27, -24, -5], "900 K": [-49, -48, -46, -21]}, "c": {"300 K": [9, 10, 10, 8], "600 K": [6, 6, 7, 10], "900 K": [-1, -1, 0, 6]}}, "conductivity_over_relaxation_time_1e18_per_ohm_m_s": {"300 K": [78, 78, 79, 85], "600 K": [85, 85, 85, 85], "900 K": [95, 95, 94, 89]}, "conductivity_over_relaxation_time_by_axis_1e18_per_ohm_m_s": {"a": {"300 K": [74, 74, 75, 79], "600 K": [83, 83, 82, 79], "900 K": [96, 96, 94, 86]}, "c": {"300 K": [86, 86, 87, 98], "600 K": [89, 89, 89, 95], "900 K": [93, 93, 93, 95]}}, "undoped_seebeck_coefficient_microvolt_per_K": {"300 K": 4, "600 K": -16, "900 K": -33}, "undoped_seebeck_coefficient_with_scattering_by_density_of_states_microvolt_per_K": {"300 K": -22, "600 K": -28, "900 K": -26}, "undoped_seebeck_coefficient_by_axis_microvolt_per_K": {"a": {"300 K": 1, "600 K": -27, "900 K": -49}, "c": {"300 K": 9, "600 K": 6, "900 K": -1}}, "undoped_conductivity_over_relaxation_time_1e18_per_ohm_m_s": {"300 K": 78, "600 K": 85, "900 K": 95}, "undoped_conductivity_over_relaxation_time_by_axis_1e18_per_ohm_m_s": {"a": {"300 K": 74, "600 K": 83, "900 K": 96}, "c": {"300 K": 86, "600 K": 89, "900 K": 93}}, "undoped_carriers_of_each_sign_per_cm3": {"300 K": 4.5e+20, "600 K": 5.8e+20, "900 K": 8e+20}, "fermi_level_below_the_valence_band_top_eV": {"300 K": [0.19, 0.19, 0.2, 0.27], "600 K": [0.18, 0.18, 0.19, 0.26], "900 K": [0.18, 0.18, 0.19, 0.26]}, "conductivity_mass_in_electron_masses": {"300 K": [0.36, 0.36, 0.38, 0.56], "600 K": [0.47, 0.47, 0.49, 0.65], "900 K": [0.62, 0.62, 0.63, 0.77]}, "seebeck_mass_in_electron_masses": {"300 K": [1.4, 1.4, 1.4, 1.1], "600 K": [1.3, 1.3, 1.3, 1.2], "900 K": [1.3, 1.3, 1.3, 1.3]}, "highest_power_factor_over_relaxation_time_1e10_W_per_m_K2_s": {"300 K": 0.47, "600 K": null}, "doping_at_that_power_factor_per_cm3": {"300 K": 4e+20, "600 K": null}, "seebeck_coefficient_at_that_power_factor_microvolt_per_K": {"300 K": 8, "600 K": null}, "overlap_of_these_bands_eV": 0.46}, "ground_state": {"method": "r²SCAN", "program": "dft", "energy_above_hull_meV_per_atom": 0, "magnetic_order": "none"}, "notes_on_the_results": {"notes": ["The bands are r²SCAN's, corrected by a fit to HSE06's own levels at 49 k-points. Near the edges the fit misses a point that is left out of it by about 7 meV, on average.", "The bands have an overlap of 0.46 eV. A narrow gap or an overlap can change much with the method, and these results with it. HSE06 was made self-consistent on a thin k-mesh, which can widen a narrow gap by about 0.05 eV.", "The sums count the calculated bands' states within 1.2 eV of the band edges, with BoltzTraP2's limit on the Fermi function's argument (fd._FD_XMAX) set to 60. For the second set, our script finds the mean squared velocity at each energy in bins of 0.005 meV, on up to eight randomly shifted k-meshes.", "BoltzTraP2 interpolated the bands from 1,829 k-points that symmetry leaves distinct, and misses further points near the edges by about 3 meV. The crystal's lattice planes lie up to 23.4 Å apart, so each k-point near a band edge was put on a line of 16 across the zone, at right angles to those planes. As a check, the sums were repeated with lines of half as many, and with a Fourier series that is smoother from one line to the next, and on a coarser mesh of the interpolated bands, each time with other random shifts. That changes the given tables of Seebeck coefficients and conductivities by 2% or less, with a coefficient's size taken as at least 86 μV/K and at most 500. Any that it changes by over 5%, or doesn't give, is null, as is an axis's coefficient wherever its conductivity is. So is any mass or power factor that rests on one, or itself changes by over 10%, or whose best doping isn't settled.", "If the real crystal has a gap, even HSE06 may leave it too narrow or closed, since the structure was relaxed without one, which can move the bonds that set it.", "The undoped crystal's own electrons and holes change the coefficient by 10 μV/K or more up to 10²¹ per cm³ at 300 K, up to 10²¹ at 600 K and up to 10²¹ at 900 K, and the second set's often at heavier doping and lower temperature too. Those values, of which some even have their sign reversed, hang on the overlap, and on giving electrons and holes the same relaxation time.", "The undoped values hang on the overlap, and the coefficient above all on the assumption that electrons and holes have the same relaxation time. At 300 K the two sets disagree even in its sign, so the bands alone don't settle it.", "The highest power factor is sought among the dopings of 10¹⁷ to 10²¹ per cm³ that give the coefficient the carriers' own sign, and leave the Fermi level within 0.5 eV of the overlap. At 900 K there is no such doping. At 300 K its coefficient is under 100 μV/K in size, so the carriers' own conduction of heat would leave a poor thermoelectric.", "The remaining notes are on the crystal's structure and ground state.", "The ground state's bands, in r²SCAN, touch or overlap only slightly, and that functional can close a real gap."]}, "run_times": {"this_property": ["r²SCAN+SOC single point with band energies, 24 runs (16 atoms, 392 k-points): from 32 s (bands at 7 k-points) to 6.0 min (bands at 93 k-points) on 16 vCPUs, summing to 74 min.", "Gaussian-process model of a hybrid's correction to the bands, 4 runs: 2 to 4 s each on 4 vCPUs (AMD EPYC), summing to 12 s.", "HSE06+SOC single point with band energies, 4 runs (16 atoms, 36 k-points, light settings): from 5.2 min (bands at 9 k-points) to 8.1 min (bands at 12 k-points) on 16 vCPUs (AMD EPYC), summing to 26 min.", "BoltzTraP2, band interpolation and Boltzmann transport, 4 runs (16 atoms, 16 bands): from 2.4 min to 3.3 min (both of those: 1,829 irreducible k-points) on 4 vCPUs (AMD EPYC), summing to 11 min.", "Together these used 27 vCPU-hours."]}}